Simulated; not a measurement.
{"formula": "La2AgO4", "space_group": "I4/mmm", "property": "optical response and colour of a metal", "method": {"name": "r²SCAN", "program": "dft", "known_error": "In our tests on 21 metals, its reflectance near 633 nm missed the measured one by 4 percentage points in the median, but by 19 to 28 in copper, TiN and AuAl₂, and in an earlier test by 38 in VN."}, "notes": ["The spectrum is that of independent particles, without local fields or spin–orbit coupling. The free electrons' damping isn't calculated, but taken as 0.1 eV. The transitions between bands are smeared by 0.1 eV, and their lifetimes, which would smooth peaks and dips, are left out.", "A reflectance is a flat surface's at normal incidence, and the colour is that of its mirror reflection in daylight. They and ε are means over polarisations. The film is free-standing and has that mean ε, and the sunlight is AM1.5G. The sphere is far smaller than the wavelength, and a value for a range is a mean over photon energy. The dip is the lowest clear local minimum from 390 to 750 nm, and its place is only rough.", "r²SCAN misplaces the f levels of La, so the transitions from or to them are unreliable.", "The lowest plasmon is taken as the first energy at which ε₁ rises through zero with an ε₂ under 2, or under 5 if that zero is sharp. The strongest peak of energy loss can lie far higher."], "caution": "The crystal's structure or ground state is in some doubt; see the notes after the results.", "values": {"unscreened_plasma_energy_of_free_electrons_eV": 3.39, "least_unscreened_plasma_energy_over_polarisations_eV": 0.05, "polarisation_of_plasmon_and_onset": "across c", "lowest_plasmon_eV": 1.79, "interband_onset_eV": 3.62, "width_of_clear_window_above_plasmon_eV": 1.83, "reflectance_percent": {"450 nm": 9, "550 nm": 7, "633 nm": 7, "650 nm": 8}, "permittivity_at_633_nm": {"ε1": 2.1, "ε2": 0.52}, "dip_in_reflectance": {"wavelength_nm": 610, "reflectance_percent": 7}, "interband_ε2": {"0.5 eV": 0.0, "0.75 eV": 0.0, "1 eV": 0.0, "1.25 eV": 0.06, "1.5 eV": 0.07, "2 eV": 0.39, "3 eV": 0.36, "5 eV": 1.6}, "colour_CIELAB": {"L*": 33, "a*": 1, "b*": -7, "C*": 7}, "sunlight_absorbed_by_an_opaque_piece_percent": 64, "daylight_through_a_10_nm_film_percent": 93, "width_of_hyperbolic_range_eV": 1.41, "absorption_of_a_small_sphere_in_water_um2_per_um3": {"400 to 700 nm": 4.2, "700 to 1350 nm": 27}, "mean_interband_ε2_from_800_to_2500_nm": 0.03}, "structure": {"cell": {"a": 4.155, "c": 12.364}, "sites": [["Ag", "2a", 0, 0, 0], ["La", "4e", 0, 0, 0.349], ["O", "4c", 0, 0.5, 0], ["O", "4d", 0, 0.5, 0.25]], "relaxed_in": "r²SCAN", "starting_structure": "a calculated one from the Alexandria database"}, "ground_state": {"method": "r²SCAN", "program": "dft", "energy_above_hull_meV_per_atom": 0, "magnetic_order": "none"}, "notes_on_the_results": {"notes": ["The free electrons' plasma energy is 3.39 eV (4.2 across c and 0.0 along c). The plasmon is given for light polarised across c, where the crystal conducts best. With the transitions between bands, the lowest plasmon lies at 1.79 eV, where that polarisation's ε₁ rises through zero and ε₂, with the free electrons' part, is 0.59. By axis, the lowest plasmons are: 1.79 eV across c and none under 8 eV along c.", "Up to 8 eV, the mean ε₂ of the transitions between bands has local peaks of 0.47 at 2.4 eV and 5.6 at 6.1 eV. For light polarised across c, the ε₂ of the transitions between bands first reaches 1 at 3.62 eV. It stays under 1 from the plasmon up to 3.62 eV, which is a clear window of 1.83 eV.", "At 633 nm, by axis, ε is 0.86 + 0.75i across c and 4.7 + 0.06i along c. Depending on the polarisation, it reflects 3% across c and 14% along c, a contrast of 10 points by the unrounded values.", "Between 0.5 and 5 eV, a small sphere of it in water absorbs with its most prominent peak at 1.42 eV, where its cross-section for each volume is 144 μm² per μm³ and ε is −3.4 + 0.69i for the polarisation that absorbs most. The sphere's plasmon needs ε₁ near −3.5 and a small ε₂.", "From 0.3 eV, the lowest energy that is looked at, to 1.71 eV the crystal is hyperbolic: ε₁ is negative for one polarisation and positive for another, and in both larger in size than ε₂. The loss matters least at 1.04 eV, where ε is −11 + 1.5i across c and 4.6 + 0.01i along c. Its upper end is set by the negative ε₁, and just beyond it ε is −0.46 + 0.53i across c.", "The remaining notes are on the crystal's structure and ground state.", "By the formula's charges, there are holes on its Ag or its anions, which r²SCAN may spread too far. So the real crystal may have moments or a gap, as most other salts with such holes do in our calculations."]}, "run_times": {"this_property": ["r²SCAN single point with independent-particle optics (7 atoms, 576 k-points, 57 empty bands): 11 min on 4 vCPUs (AMD EPYC)."]}}